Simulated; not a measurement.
{"formula": "NiTi2O5", "space_group": "Cmcm", "property": "effective masses", "method": {"name": "r²SCAN+U without spin–orbit coupling or phonons, as the bare bands' conductivity masses, averaged over each edge's carriers at 300 K", "program": "The DFT code and BoltzTraP2 26.3.1", "known_error": "We have no test on magnets, whose masses depend strongly on the functional and the U."}, "notes": ["A carrier's mass is the harmonic mean over directions.", "The distance to the next band is the least at one k-point, among the states within 0.1 eV of the edge.", "The moments are held in their order, which a real crystal may have lost at 300 K. Another order, even of nearly the same energy, can halve or double a heavy mass.", "These masses can depend strongly on the U, and with the same U two codes differed by a quarter in one of our tests. Real carriers in such a crystal may hop as small polarons, which are left out.", "Coordinates of k are in the reciprocal axes of the conventional cell.", "The remaining notes are on the crystal's structure and ground state.", "In our tests on oxides of divalent Mn or Ni, the gap in r²SCAN with a U was mostly too narrow, by up to 1.8 eV.", "r²SCAN+U can choose the wrong magnetic order, or give one to a crystal that really has none."], "structure": {"cell": {"a": 3.789, "b": 9.612, "c": 9.963}, "sites": [["Ni", "4c", 0, 0.1941, 0.25], ["Ti", "8f", 0, 0.1354, 0.5678], ["O", "4c", 0, 0.7758, 0.25], ["O", "8f", 0, 0.0468, 0.1128], ["O", "8f", 0, 0.3153, 0.0624]], "relaxed_in": "r²SCAN+U (U = 2.4 eV on Ni and 1.4 eV on Ti)", "starting_structure": "a calculated one from the Open Quantum Materials Database"}, "values": {"electron_mass_mₑ": 2.9, "electron_masses_by_direction_mₑ": {"along a": 1.3, "along c": 3.9, "along b": 36}, "electron_density_of_states_mass_mₑ": 4.5, "effective_density_of_conduction_states_at_300_K_per_cm3": 2.4e+20, "conduction_bottom_at": "zone-boundary point k = (0, 1, 0)", "distance_to_the_next_conduction_band_of_its_spin_eV": 0.04, "hole_mass_mₑ": 2.2, "hole_masses_by_direction_mₑ": {"along a": 1.1, "along b": 4.7, "along c": 5.5}, "hole_density_of_states_mass_mₑ": 2.4, "effective_density_of_valence_states_at_300_K_per_cm3": 9.4e+19, "valence_top_at": "zone-boundary point k = (0, 1, 0)", "distance_to_the_next_valence_band_of_its_spin_eV": 0.43}, "ground_state": {"method": "r²SCAN+U", "program": "dft", "energy_above_hull_meV_per_atom": 34, "magnetic_order": "antiferromagnetic"}, "run_times": {"this_property": ["r²SCAN+U single point with band energies, 5 runs (16 atoms, 240 k-points, spin-polarised): from 41 s (bands at 68 k-points) to 89 s (bands at 252 k-points) on 16 vCPUs (AMD EPYC), summing to 5.3 min.", "BoltzTraP2, band interpolation and Boltzmann transport (16 atoms, 10 bands, 503 irreducible k-points): 9 s on 4 vCPUs (AMD EPYC).", "Together these used 85 vCPU-minutes."]}}